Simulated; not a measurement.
{"formula": "NaYBr4", "space_group": "P2/m", "property": "relaxed structure and formation energy", "method": {"name": "r²SCAN+rVV10", "program": "dft", "known_error": "On layered crystals in our tests, it missed measured formation enthalpies by 0.08 eV per atom and volumes by 1.9% on average. Its competing phases and elements may have used any of our builds. Put on one zero, their energies agreed within 0.13 meV per atom in nine of ten, but about one magnetic run in fifty ended in another state."}, "notes": ["A learned potential took the relaxation's first steps, and DFT finished it. No distortion of lower symmetry was looked for, except any that an order of spins or orbitals brings, so the crystal may be unstable against one.", "The hull is built from a list of measured and predicted phases of these elements, in the same method. Most of those were relaxed by a learned potential and then loosely by DFT, which in a few left the potential's cell as it was.", "In our tests the cohesive energies of 22 transition metals missed by 0.4 eV per atom on average, and a compound carries its elements' errors in proportion.", "A label such as Br1 counts that element's sites, in the structure's order.", "The formation energy is relative to bcc Na, hcp Y (ferromagnetic in r²SCAN+rVV10, unlike the real metal; the moments lower that metal by about 40 meV per Y atom) and solid Br₂.", "The gap of a halide in r²SCAN+rVV10 is typically 25 to 35% too narrow, by our tests."], "values": {"formation_energy_eV_per_atom": -2.005, "energy_above_hull_meV_per_atom": 15, "cohesive_energy_eV_per_atom": 3.91, "band_gap_eV": 3.66, "gap_is_direct": true, "least_direct_gap_eV": 3.66, "density_g_per_cm3": 3.8, "volume_Å3_per_atom": 31.42, "magnetic_order": "none", "dimensions_of_bonding": 2, "is_polar": false, "nearest_neighbours_Å": {"Y–Br": 2.75, "Na–Br": 2.91}, "neighbours": {"Na": "6 Br (4 at 2.91 and 2 at 2.98 Å) [NaBr₆ octahedron, angles 84 to 96°]", "Y": "6 Br (2 at 2.75 and 4 at 2.84 Å) [YBr₆ octahedron, angles 86 to 94°]", "Br1": "2 Y at 2.84 Å and 1 Na at 2.98 Å", "Br2": "1 Y at 2.75 Å and 2 Na at 2.91 Å"}, "lowest_mixture_of_other_formulas": [{"formula": "YBr3", "space_group": "C2/m", "share_of_atoms": 0.667, "formation_energy_eV_per_atom": -2.13, "structure_is_from": "the Materials Project"}, {"formula": "NaBr", "space_group": "Fm-3m", "share_of_atoms": 0.333, "formation_energy_eV_per_atom": -1.8, "structure_is_from": "the Materials Project"}], "energy_above_that_mixture_meV_per_atom": 15}, "structure": {"cell": {"a": 6.265, "b": 4.152, "c": 7.248, "beta": 90.91}, "sites": [["Na", "1a", 0, 0, 0], ["Y", "1f", 0, 0.5, 0.5], ["Br", "2m", 0.2536, 0, 0.6553], ["Br", "2n", 0.2449, 0.5, 0.1884]], "relaxed_in": "r²SCAN+rVV10", "before_relaxation": {"source": "a calculated one from the Alexandria database", "space_group": "P2/m", "cell": {"a": 6.947, "b": 4.204, "c": 7.543, "beta": 91.99}, "sites": [["Na", "1a", 0, 0, 0], ["Y", "1f", 0, 0.5, 0.5], ["Br", "2m", 0.2328, 0, 0.6508], ["Br", "2n", 0.2163, 0.5, 0.1984]]}}, "notes_on_the_results": {"notes": ["Through its 6 Br, Na shares edges with 2 Na and 4 Y. Through its 6 Br, Y shares edges with 4 Na and 2 Y.", "The strongest bonds, judged by their lengths, form layers, and the shortest contact between those is Br–Br at 3.85 Å.", "Another structure of this formula, one built by analogy with a form of NaYCl₄, in space group P-1, lies 1 meV per atom above the crystal, which counts as a tie, and its volume is about 8% smaller.", "No moments survive from a start with parallel spins.", "The band gap is direct, at Γ."]}, "run_times": {"relaxation_and_ground_state": ["The learned potential PET-MAD, first guess at the structure, which DFT may not use (6 atoms): 15 s on 4 vCPUs (AMD EPYC).", "r²SCAN+rVV10 single point (6 atoms, 48 k-points, spin-polarised): 16 s on 4 vCPUs (Intel Xeon).", "r²SCAN+rVV10 relaxation (6 atoms, 48 k-points, 8 steps): 23 s on 4 vCPUs (Intel Xeon).", "r²SCAN+rVV10 relaxation (6 atoms, 210 k-points, 2 steps): 5 s on 16 vCPUs (AMD EPYC).", "r²SCAN+rVV10 single point with band energies, 2 runs (6 atoms, 48 k-points): 7 s (bands at 5 k-points) and 13 s (bands at 117 k-points) on 4 vCPUs (Intel Xeon).", "Together these used 6.3 vCPU-minutes."]}}